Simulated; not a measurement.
{"formula": "TaNiB3", "space_group": "Cmcm", "property": "orbital make-up of the electronic states", "method": {"name": "r²SCAN, with Löwdin's projections of the states", "program": "our DFT code", "known_error": "In our tests on 61 crystals, our DFT code and VASP agreed within 0.05 eV on a centre and 1 point on a share nine times in ten, but another choice of orbitals often changes a share by 10 to 60% of itself, and typically moves a centre by 0.1 eV, or by 0.3 for an early metal's d and 0.7 for a metal's p."}, "notes": ["Our DFT code projects the states on free atoms' orbitals, made orthogonal by Löwdin's method, and our own script averages over energy, so counts and shares are approximate.", "A shell's centre is the mean energy of the middle 80% of its filled states, over all its element's atoms, and its marks are the means around their 10% and 90% points. Its count includes its share of the bonds, so a formally empty shell has one too.", "Energies are from the Fermi level, and states are counted down to −12 eV, or −17 for Ta 5d and B 2p. A shell may have gaps between its marks, so its centre is a mean and needn't be a level. Weight in a distant band can pull a mark far out, and the centre too.", "Densities of states are of both spins, and are converged to about 5%, except beside narrow peaks and in dips. Those at the Fermi level are averaged over about 0.1 eV, so beside a steep edge they take in its tail.", "The rest of the states lies in shells that aren't named, such as most elements' outer s, or in no orbital, as between the atoms. Most metals' empty p shells aren't projected on, so their neighbours' counts and shares take in part of that weight.", "These states are calculated without spin–orbit coupling, which would split Ta 5d."], "structure": {"cell": {"a": 3.221, "b": 17.875, "c": 3.044}, "sites": [["Ta", "4c", 0, 0.0758, 0.25], ["Ni", "4c", 0, 0.7943, 0.25], ["B", "4c", 0, 0.3721, 0.25], ["B", "4c", 0, 0.4749, 0.25], ["B", "4c", 0, 0.6789, 0.25]], "relaxed_in": "r²SCAN", "starting_structure": "a calculated one from the Open Quantum Materials Database"}, "values": {"filled_shells": {"Ta 5d": {"electrons_per_atom": 3.9, "centre_eV": -4.94, "lower_mark_eV": -10.6, "upper_mark_eV": -1.0}, "Ni 3d": {"electrons_per_atom": 8.7, "centre_eV": -2.66, "lower_mark_eV": -4.8, "upper_mark_eV": -0.9}, "B 2p": {"electrons_per_atom": 2.6, "centre_eV": -6.08, "lower_mark_eV": -10.8, "upper_mark_eV": -2.7}}, "states_at_the_fermi_level_per_eV_per_atom": 0.39, "mean_states_per_eV_per_atom_in_ranges_from_the_fermi_level": {"−1.5 to 0 eV": 0.31, "−0.3 to 0 eV": 0.54, "0 to 0.3 eV": 0.21, "0 to 1.5 eV": 0.28}, "shares_at_the_fermi_level_percent": {"Ni 3d": 49, "Ta 5d": 23, "B 2p": 23, "the rest": 4}, "states_at_the_fermi_level_per_eV_per_atom_of_its_element": {"Ta 5d": 0.46, "Ni 3d": 0.97, "B 2p": 0.15}}, "ground_state": {"method": "r²SCAN", "program": "our DFT code", "energy_above_hull_meV_per_atom": 58, "magnetic_order": "none"}, "notes_on_the_results": {"notes": ["Within 1.5 eV of the Fermi level the density of states, per eV and atom and averaged over about 0.1 eV, is highest (0.72) at the lower end of that range. Within 1.5 eV of the Fermi level it is lowest (0.18) at +0.45 eV."]}, "run_times": {"this_property": ["Our DFT code, r²SCAN single point with density of states (10 atoms, 1,452 k-points, 9,702-point k-mesh for the density of states): 21 s on 16 vCPUs (AMD EPYC)."]}}